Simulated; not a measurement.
{"formula": "Pb2BiF11", "space_group": "Ibam", "property": "Bader charges", "method": {"name": "r²SCAN, with Bader's analysis of the density", "program": "our DFT code", "known_error": "In our tests on over 100 crystals, our DFT code's and VASP's mean charges of an element differed by 0.01 e in the median, and by about 0.3 e at most, in perchlorates, where our DFT code's match a calculation with all the electrons."}, "notes": ["A Bader charge is not an oxidation state: in a salt it's usually smaller, and in an alloy it also counts how the atoms share the space.", "Our own script averages the atoms' charges, and gives any maximum of the density on a bond between two like atoms of a non-metal or metalloid to those atoms.", "The values leave out spin–orbit coupling.", "The remaining notes are on the crystal's structure and ground state.", "The gap of a halide in r²SCAN is typically 25 to 35% too narrow, by our tests."], "structure": {"cell": {"a": 7.964, "b": 10.175, "c": 10.853}, "sites": [["Pb", "8j", 0.139, 0.319, 0], ["Bi", "4a", 0, 0, 0.25], ["F", "4d", 0.5, 0, 0], ["F", "8j", 0.1271, 0.7161, 0], ["F", "16k", 0.1015, 0.1828, 0.1428], ["F", "16k", 0.2304, 0.0712, 0.3669]], "relaxed_in": "r²SCAN", "starting_structure": "a calculated one from the Alexandria database"}, "values": {"mean_charges_e": {"Pb": 2.57, "Bi": 2.4, "F": -0.69}, "mean_basin_volumes_Å3": {"Pb": 12.6, "Bi": 15.7, "F": 14.9}}, "ground_state": {"method": "r²SCAN", "program": "our DFT code", "energy_above_hull_meV_per_atom": 17, "magnetic_order": "none"}, "notes_on_the_results": {"notes": ["The basins leave out 7% of the cell, where the density is under 0.001 electrons per bohr³."]}, "run_times": {"this_property": ["Our DFT code, r²SCAN single point with Bader charges (28 atoms, 96 k-points): 27 s on 16 vCPUs (Intel Xeon)."]}}